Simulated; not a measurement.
{"formula": "Ba3CoRu2O9", "space_group": "Cmcm", "property": "phonon spectrum", "method": {"name": "harmonic phonons by finite displacements in r²SCAN+U", "program": "The DFT code for the forces and phonopy 4.13 for the interpolation, with our own scripts for the force constants and sums", "known_error": "In our tests of r²SCAN on magnetic insulators, mostly with a U, the highest optical frequency at Γ, without any longitudinal shift, was typically 1% from the measured one and at worst 35% (17 crystals), and the entropy, which lacks the spins' part, up to 22% too low (4)."}, "notes": ["The force constants are from frozen waves at 6 distinct wavevectors, on a superlattice that is at least 11 Å across.", "The LO–TO splitting is from Born charges and ε∞ found by perturbation theory with PBEsol+U, on the crystal as relaxed in PBEsol+U, with a U of 3.32 eV on Co and 3.5 eV on Ru, so the longitudinal modes and the highest frequency are less sure than the rest.", "The sums over the modes are given whether or not the crystal survives to each temperature, and leave out anharmonicity, thermal expansion and the spins' part.", "An instability between the calculated wavevectors could be missed, as could a weak one to a uniform strain.", "The Debye temperature is that of a Debye spectrum with the same mean frequency, and can lie far from the usual one, which rests on the sound waves.", "The dispersion's lines are in the reciprocal axes of the conventional cell, and run from Γ up to the wave that doubles the primitive cell. A point with * is interpolated, which is least sure for the lowest branches, and can make a real mode imaginary. At ζ = 0 the longitudinal modes have their shift for that direction.", "Wavevectors q are in the reciprocal axes of the conventional cell. After ≡ comes the shortest equivalent one.", "The remaining notes are on the crystal's structure and ground state.", "The crystal's structure is within 0.1 Å of space group P6_3/mmc.", "r²SCAN+U can choose the wrong magnetic order, or give one to a crystal that really has none.", "With a U, an order of the d orbitals can distort a crystal far more than it really does."], "caution": "Some of these results are doubtful; see the notes after them.", "values": {"has_imaginary_modes": false, "highest_frequency_cm-1": 736, "optical_frequencies_at_gamma_cm-1": [57, 58, 59, 60, 75, 81, 88, 94, 95, 96, 101, 106, 108, 108, 109, 113, 113, 118, 123, 128, 128, 129, 130, 137, 137, 148, 158, 166, 169, 175, 180, 191, 199, 202, 210, 216, 216, 224, 234, 237, 248, 251, 253, 260, 265, 267, 271, 292, 302, 315, 318, 323, 326, 329, 343, 344, 364, 370, 371, 386, 386, 389, 391, 414, 415, 421, 422, 493, 497, 497, 499, 500, 561, 563, 568, 571, 575, 584, 586, 618, 622, 628, 632, 661, 705, 733, 736], "frequencies_at_zone_boundary_cm-1": {"q = (0, 0, 1/2)": [30, 30, 31, 31, 64, 64, 73, 73, 76, 76, 91, 91, 100, 100, 110, 110, 111, 111, 121, 121, 124, 124, 127, 127, 131, 131, 133, 133, 133, 133, 184, 184, 193, 193, 197, 197, 201, 201, 213, 213, 222, 222, 253, 253, 259, 259, 261, 261, 265, 265, 296, 296, 316, 316, 325, 325, 344, 344, 367, 367, 372, 372, 387, 387, 388, 388, 418, 418, 419, 419, 497, 497, 500, 500, 565, 565, 566, 566, 570, 570, 585, 585, 624, 624, 627, 627, 703, 703, 735, 735], "q = (1/2, 1/2, 0)": [68, 77, 78, 80, 80, 83, 83, 86, 88, 88, 94, 96, 96, 100, 103, 105, 118, 120, 121, 126, 133, 134, 134, 138, 148, 160, 166, 168, 174, 181, 181, 188, 190, 197, 200, 208, 216, 217, 219, 221, 231, 232, 244, 257, 266, 271, 273, 278, 284, 284, 292, 293, 307, 307, 312, 325, 329, 334, 360, 361, 362, 364, 384, 387, 414, 415, 418, 420, 426, 434, 455, 487, 496, 497, 527, 536, 556, 559, 559, 569, 615, 617, 626, 629, 641, 663, 675, 702, 717, 736], "q = (1, 0, 0) ≡ (0, 1, 0)": [68, 77, 79, 80, 80, 83, 84, 87, 87, 88, 94, 96, 96, 99, 100, 104, 119, 119, 123, 131, 132, 134, 135, 140, 147, 161, 164, 172, 173, 182, 182, 190, 195, 196, 202, 206, 216, 220, 222, 226, 231, 237, 240, 253, 261, 265, 268, 268, 273, 278, 282, 298, 307, 311, 315, 318, 328, 333, 362, 364, 370, 375, 384, 386, 414, 415, 419, 419, 428, 436, 455, 487, 498, 499, 529, 538, 555, 556, 561, 572, 615, 620, 629, 631, 640, 662, 675, 704, 713, 731], "q = (1/2, 1/2, 1/2)": [73, 73, 81, 81, 82, 82, 84, 84, 88, 88, 95, 95, 99, 99, 103, 103, 112, 112, 128, 128, 135, 135, 136, 136, 160, 160, 170, 170, 174, 174, 188, 188, 191, 191, 193, 193, 211, 211, 229, 229, 238, 238, 247, 247, 267, 267, 276, 276, 284, 284, 293, 293, 307, 307, 319, 319, 331, 331, 355, 355, 368, 368, 386, 386, 416, 416, 418, 418, 431, 431, 471, 471, 497, 497, 532, 532, 558, 558, 563, 563, 621, 621, 627, 627, 642, 642, 692, 692, 728, 728], "q = (1, 0, 1/2) ≡ (0, 1, 1/2)": [74, 74, 80, 80, 81, 81, 85, 85, 88, 88, 95, 95, 97, 97, 103, 103, 111, 111, 131, 131, 137, 137, 138, 138, 157, 157, 171, 171, 173, 173, 188, 188, 194, 194, 196, 196, 214, 214, 229, 229, 243, 243, 244, 244, 258, 258, 271, 271, 273, 273, 292, 292, 310, 310, 315, 315, 332, 332, 359, 359, 375, 375, 385, 385, 416, 416, 416, 416, 433, 433, 471, 471, 498, 498, 534, 534, 555, 555, 566, 566, 625, 625, 626, 626, 642, 642, 693, 693, 723, 723]}, "dispersion_cm-1": {"(ζ, 0, 0)": {"ζ = 0": [0, 0, 0, 57, 58, 59, 60, 75, 81, 88, 94, 95, 96, 101, 106, 107, 108, 109, 113, 113, 118, 123, 128, 128, 130, 137, 137, 148, 152, 163, 166, 169, 175, 180, 191, 199, 206, 210, 216, 216, 234, 237, 246, 248, 251, 253, 260, 265, 267, 271, 292, 308, 315, 318, 323, 326, 329, 343, 344, 364, 370, 371, 386, 386, 391, 396, 414, 415, 421, 422, 493, 497, 497, 499, 518, 561, 563, 568, 571, 575, 584, 586, 618, 622, 628, 661, 690, 705, 733, 736], "ζ = 1/2*": [64, 71, 77, 81, 81, 81, 84, 86, 88, 95, 97, 99, 101, 102, 102, 105, 115, 118, 120, 124, 139, 144, 144, 146, 151, 155, 160, 164, 169, 170, 179, 189, 192, 194, 198, 202, 215, 216, 223, 225, 230, 238, 242, 252, 262, 266, 272, 279, 283, 287, 298, 303, 309, 309, 311, 317, 336, 340, 353, 360, 361, 362, 387, 389, 412, 416, 417, 420, 431, 431, 455, 477, 496, 498, 523, 530, 561, 565, 578, 587, 592, 610, 615, 635, 648, 655, 688, 694, 717, 735], "ζ = 1": [68, 77, 79, 80, 80, 83, 84, 87, 87, 88, 94, 96, 96, 99, 100, 104, 119, 119, 123, 131, 132, 134, 135, 140, 147, 161, 164, 172, 173, 182, 182, 190, 195, 196, 202, 206, 216, 220, 222, 226, 231, 237, 240, 253, 261, 265, 268, 268, 273, 278, 282, 298, 307, 311, 315, 318, 328, 333, 362, 364, 370, 375, 384, 386, 414, 415, 419, 419, 428, 436, 455, 487, 498, 499, 529, 538, 555, 556, 561, 572, 615, 620, 629, 631, 640, 662, 675, 704, 713, 731]}, "(0, ζ, 0)": {"ζ = 0": [0, 0, 0, 57, 58, 59, 60, 75, 81, 88, 94, 95, 96, 101, 106, 108, 108, 109, 113, 113, 118, 123, 128, 129, 130, 137, 137, 148, 153, 158, 166, 169, 175, 180, 191, 199, 202, 211, 216, 224, 234, 237, 245, 248, 251, 253, 262, 265, 267, 271, 292, 302, 315, 323, 325, 326, 329, 343, 344, 364, 370, 371, 386, 386, 389, 398, 414, 415, 421, 422, 493, 497, 499, 500, 515, 561, 563, 568, 571, 575, 584, 586, 618, 622, 632, 661, 693, 707, 733, 736], "ζ = 1/2*": [43, 52, 71, 74, 75, 75, 84, 86, 88, 90, 93, 99, 102, 103, 104, 104, 106, 110, 110, 124, 129, 129, 130, 137, 142, 146, 147, 154, 155, 162, 179, 181, 192, 193, 198, 205, 208, 210, 219, 226, 230, 233, 246, 251, 253, 261, 265, 266, 269, 273, 288, 299, 318, 319, 321, 322, 324, 341, 357, 359, 363, 370, 385, 387, 403, 409, 414, 420, 422, 430, 469, 498, 499, 512, 518, 523, 561, 572, 573, 576, 588, 605, 621, 631, 646, 654, 692, 698, 724, 734], "ζ = 1": [68, 77, 79, 80, 80, 83, 84, 87, 87, 88, 94, 96, 96, 99, 100, 104, 119, 119, 123, 131, 132, 134, 135, 140, 147, 161, 164, 172, 173, 182, 182, 190, 195, 196, 202, 206, 216, 220, 222, 226, 231, 237, 240, 253, 261, 265, 268, 268, 273, 278, 282, 298, 307, 311, 315, 318, 328, 333, 362, 364, 370, 375, 384, 386, 414, 415, 419, 419, 428, 436, 455, 487, 498, 499, 529, 538, 555, 556, 561, 572, 615, 620, 629, 631, 640, 662, 675, 704, 713, 731]}, "(0, 0, ζ)": {"ζ = 0": [0, 0, 0, 57, 58, 59, 60, 75, 81, 88, 95, 96, 96, 101, 106, 107, 108, 113, 113, 118, 123, 127, 128, 129, 129, 130, 137, 137, 148, 158, 166, 169, 175, 180, 191, 202, 207, 210, 216, 224, 228, 234, 237, 248, 251, 253, 260, 265, 267, 273, 292, 302, 315, 318, 323, 326, 343, 344, 364, 368, 370, 371, 386, 386, 389, 391, 414, 415, 421, 422, 497, 497, 499, 500, 561, 563, 566, 568, 571, 575, 584, 586, 618, 622, 628, 632, 689, 705, 733, 736], "ζ = 1/4*": [14, 15, 33, 45, 46, 68, 69, 75, 80, 85, 91, 93, 98, 101, 107, 109, 111, 113, 113, 119, 123, 127, 128, 128, 130, 130, 135, 136, 138, 144, 178, 180, 181, 182, 194, 200, 205, 208, 214, 219, 222, 228, 245, 252, 255, 255, 260, 264, 265, 271, 293, 300, 315, 317, 324, 326, 343, 344, 365, 368, 371, 371, 386, 386, 389, 390, 415, 416, 420, 421, 497, 497, 499, 500, 562, 563, 566, 568, 569, 573, 585, 586, 620, 623, 627, 630, 694, 706, 734, 736], "ζ = 1/2": [30, 30, 31, 31, 64, 64, 73, 73, 76, 76, 91, 91, 100, 100, 110, 110, 111, 111, 121, 121, 124, 124, 127, 127, 131, 131, 133, 133, 133, 133, 184, 184, 193, 193, 197, 197, 201, 201, 213, 213, 222, 222, 253, 253, 259, 259, 261, 261, 265, 265, 296, 296, 316, 316, 325, 325, 344, 344, 367, 367, 372, 372, 387, 387, 388, 388, 418, 418, 419, 419, 497, 497, 500, 500, 565, 565, 566, 566, 570, 570, 585, 585, 624, 624, 627, 627, 703, 703, 735, 735]}}, "density_of_states": {"bin_width_cm-1": 40, "percent_of_modes": [0, 5, 15, 10, 8, 8, 8, 6, 6, 5, 6, 1, 3, 3, 5, 4, 2, 3, 2]}, "mean_frequency_cm-1": 301, "mean_frequency_by_element_cm-1": {"Ba": 99, "Co": 198, "Ru": 259, "O": 388}, "debye_temperature_of_the_mean_frequency_K": 577, "widest_gap_cm-1": 17, "branch_groups": [{"branches": 62, "range_cm-1": [0, 375], "kinetic_energy_percent": {"O": 46, "Ba": 29, "Ru": 16}}, {"branches": 8, "range_cm-1": [384, 436], "kinetic_energy_percent": {"O": 95}}, {"branches": 16, "range_cm-1": [453, 663], "kinetic_energy_percent": {"O": 89, "Ru": 11}}, {"branches": 4, "range_cm-1": [675, 736], "kinetic_energy_percent": {"O": 93}}], "zero_point_energy_meV_per_atom": 55.9, "vibrational_free_energy_meV_per_atom": {"50 K": 56, "100 K": 53, "200 K": 41, "298 K": 21, "600 K": -80, "1000 K": -271}, "vibrational_entropy_J_per_K_mol_atoms": {"50 K": 2.0, "100 K": 6.9, "200 K": 16.3, "298 K": 23.8, "600 K": 39.3, "1000 K": 51.6}, "isochoric_heat_capacity_J_per_K_mol_atoms": {"50 K": 4.4, "100 K": 10.1, "200 K": 17.0, "298 K": 20.3, "600 K": 23.6, "1000 K": 24.4}, "isochoric_specific_heat_at_298_K_J_per_g_K": 0.374, "mean_on_site_force_constant_N_per_m": {"Ba": 90, "Co": 146, "Ru": 556, "O": 170}, "rms_displacement_along_one_axis_at_298_K_Å": {"Ba": 0.084, "Co": 0.07, "Ru": 0.061, "O": 0.09}, "rms_displacement_along_one_axis_at_0_K_Å": {"Ba": 0.037, "Co": 0.04, "Ru": 0.031, "O": 0.059}, "rms_displacement_by_axis_at_298_K_Å": {"Ba": {"a": 0.081, "b": 0.081, "c": 0.089}, "Co": {"a": 0.07, "b": 0.069, "c": 0.071}, "Ru": {"a": 0.06, "b": 0.061, "c": 0.061}, "O": {"a": 0.091, "b": 0.089, "c": 0.09}}}, "structure": {"cell": {"a": 5.778, "b": 9.979, "c": 14.2}, "sites": [["Ba", "4c", 0, 0.0026, 0.25], ["Ba", "8f", 0, 0.3352, 0.0892], ["Co", "4a", 0, 0, 0], ["Ru", "8f", 0, 0.331, 0.6543], ["O", "4c", 0, 0.5184, 0.25], ["O", "8f", 0, 0.1671, 0.5855], ["O", "8g", 0.2266, 0.7435, 0.25], ["O", "16h", 0.2409, 0.4113, 0.5824]], "relaxed_in": "r²SCAN+U (U = 2.3 eV on Co)", "starting_structure": "a calculated one from the Materials Project"}, "ground_state": {"method": "r²SCAN+U", "program": "dft", "energy_above_hull_meV_per_atom": 0, "magnetic_order": "antiferromagnetic"}, "notes_on_the_results": {"notes": ["The optical frequencies at Γ are without the shift of the longitudinal modes, which takes none above the highest.", "The zone's boundary is listed only where a wave doubles the cell. The softest mode there has 52% of its kinetic energy on Ba, 23% on Ru and 18% on O, and moves the atoms mostly along a.", "The forces are those of its calculated antiferromagnetic order at 0 K.", "Its d or f orbitals are ordered, and how its modes split depends on which of their states the search found.", "The remaining notes are on the crystal's structure and ground state.", "The crystal's relaxation began in space group P6_3/mmc with 30 atoms in the primitive cell, and didn't keep that symmetry.", "The crystal has moments on Ru, which has no U, and in our tests on such compounds the gap in r²SCAN+U was typically a third of HSE06's.", "The ground state leaves out spin–orbit coupling, which is strong on Ru, and can change or remove the moments, and with them the order and any gap."]}, "run_times": {"this_property": ["r²SCAN+U single point, 123 runs (spin-polarised): from 67 s (60 atoms, 32 k-points) to 5.5 min (120 atoms, 16 k-points) on 16 vCPUs (AMD EPYC), summing to 6.9 h.", "PBEsol+U single point, 3 runs (60 atoms, spin-polarised): from 20 s (12 k-points) to 57 s (48 k-points) on 16 vCPUs (AMD EPYC), summing to 98 s.", "PBEsol+U search for the lowest filling of the orbitals (60 atoms, 4 k-points, spin-polarised, light settings): 4.0 min on 16 vCPUs (AMD EPYC).", "PBEsol+U relaxation (60 atoms, 12 k-points, spin-polarised, 6 steps): 43 s on 16 vCPUs (AMD EPYC).", "PBEsol+U single point with band energies, 2 runs (60 atoms, 48 k-points, spin-polarised): 79 s (bands at 19 k-points) and 1.8 min (bands at 40 k-points) on 16 vCPUs (AMD EPYC).", "PBEsol+U DFPT permittivity and Born charges with their ground state (60 atoms, 36 k-points, 144-point k-mesh for the field's response in a reduced basis, spin-polarised): 34 min on 32 vCPUs (Intel Xeon).", "phonopy, phonon spectrum and thermal properties from given force constants (30 atoms): 6 s on 4 vCPUs (AMD EPYC).", "phonopy, phonon density of states from given force constants (30 atoms): 3 s on 4 vCPUs (AMD EPYC).", "phonopy, phonon dispersion from given force constants (30 atoms): 2 s on 4 vCPUs (AMD EPYC).", "Together these used 130 vCPU-hours."]}}